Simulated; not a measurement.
{"formula": "C13H12Br2N2OZn", "space_group": "P-1", "property": "orbital make-up of the electronic states", "method": {"name": "r²SCAN+rVV10, with Löwdin's projections of the states", "program": "our DFT code", "known_error": "In our tests on 61 crystals, our DFT code and VASP agreed within 0.05 eV on a centre and 1 point on a share nine times in ten, but another choice of orbitals often changes a share by 10 to 60% of itself, and typically moves a centre by 0.1 eV, or by 0.3 for an early metal's d and 0.7 for a metal's p."}, "notes": ["Our DFT code projects the states on free atoms' orbitals, made orthogonal by Löwdin's method, and our own script averages over energy, so counts and shares are approximate.", "A shell's centre is the mean energy of the middle 80% of its filled states, over all its element's atoms, and its marks are the means around their 10% and 90% points. Its count includes its share of the bonds, so a formally empty shell has one too.", "What a shell has below the lowest energy that is counted, as in the 2s bands of N, O and F, is left out, so its count can be short.", "In our tests against measurement (in arXiv:1505.05245 and arXiv:2007.11150), r²SCAN put the d states of Zn and Cd 1.6 to 3.2 eV too high.", "Energies are from the valence-band top, and states are counted down to −12 eV, or −17 for Zn 3d. A shell may have gaps between its marks, so its centre is a mean and needn't be a level. Weight in a distant band can pull a mark far out, and the centre too.", "The shares of the highest filled and the lowest empty state are means over any states that are degenerate with them. Those within 0.3 eV can differ, since a flatter band nearby can outweigh that state.", "The rest of the states lies in shells that aren't named, such as most elements' outer s, or in no orbital, as between the atoms. Most metals' empty p shells aren't projected on, so their neighbours' counts and shares take in part of that weight.", "These states are calculated without spin–orbit coupling, which would split Br 4p.", "The remaining notes are on the crystal's structure and ground state.", "In a crystal of molecules, the gap in r²SCAN+rVV10 was typically 35 to 45% narrower than by G₀W₀ in our tests."], "values": {"filled_shells": {"N 2p": {"electrons_per_atom": 3.1, "centre_eV": -5.6, "lower_mark_eV": -9.8, "upper_mark_eV": -1.4}, "H 1s": {"electrons_per_atom": 0.7, "centre_eV": -5.59, "lower_mark_eV": -9.6, "upper_mark_eV": -2.7}, "Zn 3d": {"electrons_per_atom": 10.0, "centre_eV": -5.05, "lower_mark_eV": -5.7, "upper_mark_eV": -3.7}, "C 2p": {"electrons_per_atom": 2.8, "centre_eV": -4.7, "lower_mark_eV": -9.3, "upper_mark_eV": -0.9}, "O 2p": {"electrons_per_atom": 4.6, "centre_eV": -3.45, "lower_mark_eV": -8.6, "upper_mark_eV": -0.4}, "Br 4p": {"electrons_per_atom": 5.7, "centre_eV": -0.9, "lower_mark_eV": -2.7, "upper_mark_eV": -0.3}}, "shares_within_0.3_eV_of_the_valence_band_top_percent": {"C 2p": 43, "Br 4p": 38, "O 2p": 12, "N 2p": 4, "Zn 3d": 2, "the rest": 1}, "shares_within_0.3_eV_of_the_conduction_band_bottom_percent": {"C 2p": 53, "N 2p": 32, "O 2p": 9, "H 1s": 1, "Br 4p": 1, "the rest": 4}, "shares_of_the_highest_filled_state_percent": {"C 2p": 50, "Br 4p": 26, "O 2p": 16, "N 2p": 5, "Zn 3d": 2, "the rest": 1}, "shares_of_the_lowest_empty_state_percent": {"C 2p": 52, "N 2p": 33, "O 2p": 10, "H 1s": 1, "the rest": 4}}, "structure": {"cell": {"a": 7.12, "b": 8.022, "c": 12.641, "alpha": 85.46, "beta": 81.95, "gamma": 83.39}, "sites": [["N", "2i", 0.0455, 0.1676, 0.2326], ["N", "2i", 0.1752, 0.273, 0.4289], ["H", "2i", -0.0123, 0.1949, 0.0774], ["H", "2i", 0.028, 0.4742, 0.8835], ["H", "2i", 0.1021, 0.401, 0.6787], ["H", "2i", 0.1679, 0.9146, 0.6625], ["H", "2i", 0.1851, 0.9053, 0.8314], ["H", "2i", 0.1877, 0.1928, 0.8398], ["H", "2i", 0.212, 0.7147, 0.3236], ["H", "2i", 0.2682, 0.8349, 0.4905], ["H", "2i", 0.3181, 0.4899, 0.0517], ["H", "2i", 0.3427, 0.3835, 0.5179], ["H", "2i", 0.3418, 0.0189, 0.069], ["H", "2i", 0.5026, 0.7375, 0.0273], ["Zn", "2i", 0.387, 0.2393, 0.3051], ["C", "2i", 0.0059, 0.2141, 0.4254], ["C", "2i", 0.0332, 0.899, 0.8561], ["C", "2i", 0.0365, 0.2083, 0.8696], ["C", "2i", 0.04, 0.8508, 0.67], ["C", "2i", 0.0537, 0.6334, 0.1059], ["C", "2i", 0.0697, 0.3462, 0.6088], ["C", "2i", 0.0668, 0.931, 0.1173], ["C", "2i", 0.103, 0.7175, 0.3929], ["C", "2i", 0.1351, 0.7843, 0.4858], ["C", "2i", 0.2051, 0.3375, 0.5186], ["C", "2i", 0.2477, 0.6136, 0.0688], ["C", "2i", 0.2611, 0.9109, 0.0788], ["C", "2i", 0.351, 0.7526, 0.0553], ["O", "2i", 0.1979, 0.2438, 0.2017], ["Br", "2i", 0.4175, 0.545, 0.7287], ["Br", "2i", 0.4775, 0.0431, 0.6802]], "relaxed_in": "r²SCAN+rVV10", "starting_structure": "a measured one from the Crystallography Open Database"}, "ground_state": {"method": "r²SCAN+rVV10", "program": "our DFT code", "energy_above_hull_meV_per_atom": 255, "magnetic_order": "none"}, "notes_on_the_results": {"notes": ["The remaining notes are on the crystal's structure and ground state.", "Its volume ends 5% smaller than in the measured structure from which it began. The calculation leaves out thermal and zero-point expansion."]}, "run_times": {"this_property": ["Our DFT code, r²SCAN+rVV10 single point with density of states (62 atoms, 48 k-points, 280-point k-mesh for the density of states): 3.9 min on 16 vCPUs (Intel Xeon)."]}}